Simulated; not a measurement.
{"what": "the F 1s, Hf 4f, Ti 2p and O 1s XPS lines at a defect", "defect": "interstitial F", "place": "2.4 Å from the electrode's outer plane at interface 1", "stack": "orthorhombic Hf₀.₅Zr₀.₅O₂ between TiN(111) electrodes with 5.6 more O per nm²", "series": ["XPS lines: Interstitial F, in a stack of orthorhombic Hf₀.₅Zr₀.₅O₂ between TiN(111) electrodes with 5.6 more O per nm², by its depth", "XPS lines: Interstitials at interface 1, in a stack of orthorhombic Hf₀.₅Zr₀.₅O₂ between TiN(111) electrodes with 5.6 more O per nm², by the element", "XPS lines: Interstitial F at the interface, for orthorhombic Hf₀.₅Zr₀.₅O₂ between electrodes, by the electrode"], "model": "The clean cell has 374 atoms and an area of 160 Å², with sides of 15.2 and 10.5 Å. It repeats the electrode and the oxide with no vacuum, so it's a shorted capacitor with two interfaces, whose outer planes of metal are 18.1 Å apart. The electrode is 7 atomic planes of rock-salt TiN(111), ending in Ti. It's strained by +1.6% and +1.3% in the plane, to fit the oxide, which has r²SCAN's lattice. The oxide has 9 O atoms beyond its formula for each interface. Its interior is polarised across the layers, from interface 2 towards interface 1, and its planes of Hf and Zr alternate. From interface 1 to 2, its planes of 12 cations have 20, 24, 25, 24, 24, 24 and 21 O atoms before, between and after them. The oxide's first layer at interface 1 is polarised the other way, which makes a head-to-head wall about 5 Å in, with an extra O atom. The learned potential PET-MAD annealed its faces from 2200 K, with springs that kept the electrode whole and the layers from mixing. r²SCAN took the lowest of 3 such stacks, tried 14 local disturbances on it (none of the last round lowered it by over 0.06 eV), and relaxed its atoms and period. It is one model, and a real interface has many structures. The Zr atoms at the head-to-head wall can trap electrons, which then count in the charge state of a defect beside them.", "method": "XPS binding energies by ΔSCF in VASP 6.6.1, with plane waves to 420 eV and PAW potentials, in the meta-GGA r²SCAN, the meta-GGA LAK and the GGA PBEsol, each self-consistent. A binding energy is the total energy with one core electron taken from one atom, less the ground state's, with the atoms held. The valence electrons relax about the hole. The hole is spherical and has no spin, and the other core electrons are frozen, so there are no multiplets, spin–orbit splittings, satellites or widths. The structures were relaxed beforehand in our DFT code's r²SCAN. The runs have the one k-point (¼, ¼, 0), 0.2 eV of Gaussian smearing and no spin. The electron goes to the Fermi level, so the cell stays neutral. The hole's periodic images are removed by this study's own model of a Gaussian charge between grounded plates, with the oxide's calculated optical permittivity. The metal's electrons screen the hole, partly on its own atom, whose gain is counted in the bands within about 1 eV of the Fermi level. Holes are made only in the metal and within about 5.5 Å of it, since in so small a cell a further one and its images can pull the oxide's conduction band down to the Fermi level. The defect has the lowest form that a search found near its site, from starts that were built by rule or proposed by learned potentials. It's named as it was built, and its bonds show what it became. Only a few of the added and near atoms have a hole. Most near ones were picked for a bond to an added atom or for the largest change of their potential in our DFT code, so they aren't typical. The Fermi level sets its charge. Its own images are removed by that model too, with the static permittivity and a charge that is fitted to the far atoms' levels. The PAW files are F, Hf_sv_GW, N, O, Ti_sv and Zr_sv. Where mixing didn't settle, a run went on by direct minimisation, and any error from FEXCP is that first try's.", "known_errors": "Against measurements, this study's HSE06 values (r²SCAN's at metals) were off on average by 0.32 eV (28.4%) in 55 shifts of atoms at interfaces or defects (with the right sign in 50 of the 51 of 0.3 eV or more), 0.33 eV (12.1%) in 16 shifts between layers (with the right sign in 16 of the 16 of 0.3 eV or more) and 0.42 eV (42% of a typical shift of 1 eV) in 38 lines counted from another element's or from a metal's Fermi level. Our marks are 25% with nine right signs in ten for each of the first two groups, and 0.5 eV for the third. By those, the first misses. Without GeO₂'s values, whose miss led us to change Ge's PAW file, the first group was 0.29 eV (26.6%) off, and the first misses. 49 more measured values have no calculated one. A measured peak's assignment to a bonding is itself often inferred, and some were measured on another shell, as Ga's and Ge's 3d. Of the shifts in the first two groups, O's 12 were 0.50 eV (32.1%) off. As a test of the frozen core, HSE06's shifts between gas molecules were set against all-electron ΔSCF in PySCF: F 1s was, on average over 9 shifts, 0.05 eV (3%) off, mostly too large; Hf 4f was, on average over 3 shifts, 0.29 eV (21%) too large; Ti 2p was, in one shift, 0.29 eV (7%) too large; O 1s was, on average over 15 shifts, 0.02 eV (1%) off. The oxide's binding energies include this model's interface dipole, and are probably too high: against 18 measurements, such stacks' barriers for electrons in our DFT code's HSE06 were 0.8 eV off on average (25%) with oxidised interfaces and 1.3 eV (42%) with stoichiometric ones, mostly too low. In r²SCAN, in two stacks on Ru, a 4 × 4 mesh of k-points lowered the metal's line by 0.12 to 0.13 eV, which can be most of a metal atom's shift, and six of the oxide's by up to 0.06 eV (6% of a shift of 1 eV). In four stacks, twice the area moved eight of the oxide's lines by −0.07 to +0.12 eV. It raised most those whose hole draws part of an electron into the oxide, as happens where the barrier is low. ", "notes": ["The oxide's first layer at interface 1 is polarised the other way, which makes a head-to-head wall about 5 Å in, with an extra O atom. The Zr atoms at the head-to-head wall can trap electrons, which then count in the charge state of a defect beside them.", "No value is given where the hole and its periodic images pull an empty level of the oxide down to the Fermi level, and so draw electrons from the metal, which sudden photoemission need not do. That is so in r²SCAN, LAK and PBEsol for Hf299 in the clean stack, Hf303 in the clean stack, Hf308 in the clean stack, O186 in the clean stack and O174 in the clean stack.", "A hole within 3.5 Å of the metal can take much of an electron from it. Its value is then that of this well-screened state, which lies up to about 1 eV under the poorly screened one, may hold only part of the line's intensity, and doesn't count in a mean line. That is so in r²SCAN, LAK and PBEsol for Hf163 in the clean stack and Hf163 with the defect."], "conventions": "A shift is positive where the binding energy is higher, and counts from a layer's mean line in the clean stack: Hf 4f and O 1s from that of the orthorhombic Hf₀.₅Zr₀.₅O₂ and Ti 2p from that of the electrode. A mean line is that of the layer's regular inner atoms, with their mean initial state and the mean screening of up to three of them. In the oxide they are those 3 to 5.5 Å from the metal, which screens them more than it would a thick film, and so unevenly that this zero is uncertain by a few tenths of an eV. A shift's initial-state part is that of the core's Kohn–Sham level in the ground state, and its final-state part is the rest, which comes from how the hole is screened. Each binding energy is calculated as a difference from the same line in a gas, and put on an absolute scale by the measured F 1s at 694.23 eV in HF (as given in Huang, J. Chem. Theory Comput., 20, 7990, 2024), Ti 2p₃/₂ at 465.4 eV in TiCl₄ (as given in Kahk, Faraday Discuss., 236, 364, 2022) and O 1s at 539.9 eV in H₂O (as given in Huang, J. Chem. Theory Comput., 20, 7990, 2024). A shift uses no measured value. Bader charges are our DFT code's, in r²SCAN, without the hole. Atoms keep their numbers in the clean stack. A depth counts from the plane that divides two layers, which an interface's own atoms can lie on either side of. Added atoms follow the last. A change is an atom's binding energy with the defect, less its own in the clean stack. Places in Å count from the defect's centre, with z across the layers.", "mean_lines_of_the_clean_stack": [{"line": "Ti 2p", "layer": "electrode", "inner_atoms": 40, "of_which_a_hole_counts_in_the_mean": 1, "shift_eV": "the zero", "Ti 2p₃/₂ binding energy from the Fermi level, eV": {"r²SCAN": 455.15, "LAK": 455.02, "PBEsol": 455.59}, "standard_deviation_of_their_initial_state_shifts_in_PBEsol_eV": 0.03}, {"line": "Hf 4f", "layer": "orthorhombic Hf₀.₅Zr₀.₅O₂", "inner_atoms": 12, "of_which_a_hole_counts_in_the_mean": 0, "shift_eV": "the zero", "standard_deviation_of_their_initial_state_shifts_in_PBEsol_eV": 0.11}, {"line": "O 1s", "layer": "orthorhombic Hf₀.₅Zr₀.₅O₂", "inner_atoms": 49, "of_which_a_hole_counts_in_the_mean": 1, "shift_eV": "the zero", "O 1s binding energy from the Fermi level, eV": {"r²SCAN": 531.78, "LAK": 531.75, "PBEsol": 531.77}, "standard_deviation_of_their_initial_state_shifts_in_PBEsol_eV": 0.37, "part of the line that is screening by the other layers, in the continuum model, eV": -0.31}], "the_same_atoms_in_the_clean_stack": [{"atom": "Hf163", "place": "2.9 Å into the orthorhombic Hf₀.₅Zr₀.₅O₂ from the electrode's outer plane at interface 1", "bonds_angstrom": {"O365": 2.046, "O186": 2.068, "O165": 2.102, "O167": 2.128, "O185": 2.162, "O150": 2.339, "O362": 2.823}, "bader_charge": 2.53, "Hf 4f binding energy from the Fermi level, less that of gaseous HfF₄ from the vacuum, eV": {"r²SCAN": -8.42, "LAK": -8.27, "PBEsol": -8.39}, "its_gain_of_electrons_with_the_hole_in_r²SCAN": 0.64}, {"atom": "Ti132", "place": "in the electrode's outer plane at interface 1", "bonds_angstrom": {"N111": 2.05, "N115": 2.051, "N112": 2.094, "O357": 2.13, "O150": 2.31, "O360": 2.311}, "bader_charge": 1.75, "Ti 2p shift, eV": {"r²SCAN": -0.21, "LAK": -0.24, "PBEsol": -0.17}, "parts_of_PBEsol's_shift_eV": {"initial_state": 0.06, "final_state": -0.23}, "Ti 2p₃/₂ binding energy from the Fermi level, eV": {"r²SCAN": 454.94, "LAK": 454.78, "PBEsol": 455.42}}, {"atom": "O150", "place": "1.5 Å outside the electrode's outer plane at interface 1", "bonds_angstrom": {"Hf162": 2.104, "Ti136": 2.159, "Ti132": 2.31, "Hf163": 2.339, "Ti133": 2.392}, "bader_charge": -1.45, "O 1s shift, eV": {"r²SCAN": 0.16, "LAK": 0.21, "PBEsol": 0.14}, "parts_of_PBEsol's_shift_eV": {"initial_state": 0.61, "final_state": -0.47}, "O 1s binding energy from the Fermi level, eV": {"r²SCAN": 531.94, "LAK": 531.96, "PBEsol": 531.91}}], "with_the_defect": [{"place": "2.4 Å into the orthorhombic Hf₀.₅Zr₀.₅O₂ from the electrode's outer plane at interface 1", "new_bonds_angstrom": {"Ti132–F375": 2.56, "Hf159–F375": 2.65, "Hf162–F375": 2.14, "Hf163–F375": 2.15, "O172–Zr195": 2.37}, "broken_bonds_angstrom": {"Ti132–O360": 2.79, "O150–Hf163": 2.88}, "atoms_with_a_hole": [{"atom": "F375", "which": "added", "place": "2.4 Å into the orthorhombic Hf₀.₅Zr₀.₅O₂ from the electrode's outer plane at interface 1", "bonds_angstrom": {"Hf162": 2.143, "Hf163": 2.145, "Ti132": 2.56, "Hf159": 2.652}, "bader_charge": -0.8, "F 1s binding energy from the Fermi level, eV": {"r²SCAN": 686.04, "LAK": 686.17, "PBEsol": 685.88}, "its_gain_of_electrons_with_the_hole_in_r²SCAN": 0.0}, {"atom": "Hf163", "which": "bonded to the added F", "place": "3.0 Å into the orthorhombic Hf₀.₅Zr₀.₅O₂ from the electrode's outer plane at interface 1", "bonds_angstrom": {"O365": 2.034, "O186": 2.06, "O165": 2.109, "O167": 2.122, "F375": 2.145, "O185": 2.169}, "bader_charge": 2.49, "Hf 4f binding energy from the Fermi level, less that of gaseous HfF₄ from the vacuum, eV": {"r²SCAN": -8.41, "LAK": -8.26, "PBEsol": -8.4}, "its_gain_of_electrons_with_the_hole_in_r²SCAN": 0.53, "change_eV": {"r²SCAN": 0.01, "LAK": 0.01, "PBEsol": -0.01}, "parts_of_PBEsol's_change_eV": {"initial_state": -0.2, "final_state": 0.19}}, {"atom": "Ti132", "which": "bonded to the added F", "place": "in the electrode's outer plane at interface 1", "bonds_angstrom": {"N112": 2.01, "N115": 2.037, "N111": 2.089, "O357": 2.108, "O150": 2.361, "F375": 2.56}, "bader_charge": 1.74, "Ti 2p shift, eV": {"r²SCAN": -0.28, "LAK": -0.3, "PBEsol": -0.25}, "parts_of_PBEsol's_shift_eV": {"initial_state": -0.02, "final_state": -0.23}, "Ti 2p₃/₂ binding energy from the Fermi level, eV": {"r²SCAN": 454.87, "LAK": 454.73, "PBEsol": 455.35}, "change_eV": {"r²SCAN": -0.06, "LAK": -0.06, "PBEsol": -0.07}, "parts_of_PBEsol's_change_eV": {"initial_state": -0.08, "final_state": 0.01}}, {"atom": "O150", "which": "2.2 Å from the defect's centre", "place": "1.2 Å outside the electrode's outer plane at interface 1", "bonds_angstrom": {"Ti133": 1.986, "Hf162": 2.098, "Ti136": 2.126, "Ti132": 2.361}, "bader_charge": -1.37, "O 1s shift, eV": {"r²SCAN": -0.57, "LAK": -0.54, "PBEsol": -0.51}, "parts_of_PBEsol's_shift_eV": {"initial_state": -0.03, "final_state": -0.48}, "O 1s binding energy from the Fermi level, eV": {"r²SCAN": 531.21, "LAK": 531.22, "PBEsol": 531.26}, "change_eV": {"r²SCAN": -0.73, "LAK": -0.75, "PBEsol": -0.66}, "parts_of_PBEsol's_change_eV": {"initial_state": -0.64, "final_state": -0.02}}], "near_atoms_angstrom": {"F375": [0.0, 0.0, 0.0], "Hf162": [-0.46, 2.05, 0.44], "Hf163": [2.02, -0.23, 0.67], "O150": [0.9, 1.72, -1.13], "O360": [-1.15, -1.73, -0.88], "O186": [0.82, -1.69, 1.48], "O185": [0.93, 1.19, 1.9], "O172": [-1.53, 0.63, 1.79], "Ti132": [-0.76, 0.59, -2.37], "O357": [-2.13, 1.15, -0.87], "Hf159": [-2.55, -0.55, 0.47], "O365": [2.22, -1.09, -1.16], "Zr198": [-0.13, -0.43, 3.03], "O175": [-1.72, -2.08, 1.62], "Ti135": [0.72, -2.1, -2.35], "Hf161": [-0.53, -3.23, 0.47], "Ti136": [2.25, 0.67, -2.4]}, "PBEsol's initial-state changes of the near atoms' lines, with no hole, eV": {"Hf162 4f": -0.02, "Hf163 4f": -0.2, "O150 1s": -0.64, "O360 1s": -0.53, "O186 1s": -0.2, "O185 1s": -0.05, "O172 1s": -0.09, "Ti132 2p": -0.08, "O357 1s": -0.1, "Hf159 4f": 0.09, "O365 1s": 0.01, "Zr198 3d": 0.09, "O175 1s": 0.01, "Ti135 2p": 0.08, "Hf161 4f": -0.19, "Ti136 2p": 0.09}}], "agreement_of_the_functionals_on_the_changes": {"margin": 0.1, "all methods": {"on_each_atom's_sign": {"agree": 1, "disagree": 0, "too_close_to_tell": 2}, "on_each_pair's_order": {"agree": 2, "disagree": 0, "too_close_to_tell": 1}}, "LAK against r²SCAN": {"on_each_atom's_sign": {"agree": 1, "disagree": 0, "too_close_to_tell": 2}, "on_each_pair's_order": {"agree": 2, "disagree": 0, "too_close_to_tell": 1}, "mean_difference": -0.00667, "mean_absolute_difference_as_percent_of_the_mean_size": 2.5, "mean_absolute_difference_in_changes_between_atoms_as_percent_of_their_mean_size": 2.7}, "PBEsol against r²SCAN": {"on_each_atom's_sign": {"agree": 1, "disagree": 0, "too_close_to_tell": 2}, "on_each_pair's_order": {"agree": 2, "disagree": 0, "too_close_to_tell": 1}, "mean_difference": 0.0133, "mean_absolute_difference_as_percent_of_the_mean_size": 12.5, "mean_absolute_difference_in_changes_between_atoms_as_percent_of_their_mean_size": 12.2}}, "median minutes for one hole on 32 CPUs, with each functional starting from the last one's orbitals": {"PBEsol": 27.8, "r²SCAN": 26.1, "LAK": 21.9}, "run_times": ["single points of the ground state in VASP, in PBEsol, then r²SCAN, then LAK, 2 runs (374 to 375 atoms): 4,543 to 4,910 s each on 32 vCPUs (AMD EPYC).", "single points with a core hole in VASP, in PBEsol, then r²SCAN, then LAK, 14 runs (374 to 375 atoms): 2,903 to 10,112 s each on 32 vCPUs (AMD EPYC, Intel Xeon)."]}